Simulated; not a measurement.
{"formula": "CaAl2O4", "space_group": "P2_1/c", "property": "point defect", "of": {"defect": "Mg on Al's site", "site": ["Al", "4e", 0.304, 0.0976, 0.8901]}, "method": {"name": "r²SCAN supercell at one k-point, searched from several starting structures in PBEsol, corrected for its size, and set against HSE06's band edges", "program": "VASP 6.6.1, with our DFT code for the band edges and the permittivity, and pydefect 0.10.1 for the correction", "known_error": "Twenty-four acceptors' levels were 0.26 eV from measured ones on average, and mostly too deep; formation energies were 0.5 eV off for Schottky and Frenkel pairs, nearly all in halides, and a like calculation of neutral oxygen vacancies was 0.8 eV off."}, "notes": ["The remaining notes are on the crystal's structure and ground state.", "The measured crystal that matches it was made under high pressure, and may be only metastable at normal pressure.", "A real form can lie above another if it is made at high pressure or temperature. DFT can also misrank two forms, as r²SCAN puts rutile above anatase, and hcp Co above bcc.", "The gap in r²SCAN is typically 20 to 30% too narrow, by our tests."], "caution": "The crystal's structure or ground state is in some doubt; see the notes after the results.", "structure": {"cell": {"a": 7.937, "b": 8.604, "c": 10.274, "beta": 94.99}, "sites": [["Ca", "4e", 0.0008, 0.2141, 0.128], ["Ca", "4e", 0.4653, 0.2413, 0.1461], ["Al", "4e", 0.1787, 0.5559, 0.1388], ["Al", "4e", 0.2255, 0.0591, 0.3682], ["Al", "4e", 0.2934, 0.6081, 0.6162], ["Al", "4e", 0.304, 0.0976, 0.8901], ["O", "4e", 0.0212, 0.5156, 0.8301], ["O", "4e", 0.151, 0.7424, 0.0726], ["O", "4e", 0.2147, 0.0654, 0.0393], ["O", "4e", 0.23, 0.2442, 0.2921], ["O", "4e", 0.2712, 0.0777, 0.5376], ["O", "4e", 0.2844, 0.5752, 0.2974], ["O", "4e", 0.3495, 0.5665, 0.7824], ["O", "4e", 0.4886, 0.6578, 0.5612]], "relaxed_in": "r²SCAN", "starting_structure": "a measured one from the Crystallography Open Database"}, "values": {"host_band_gap_eV": 6.26, "stable_charges": [1, 0, -1], "transition_levels": [{"charges": "+1/0", "above_valence_band_eV": 0.92, "below_conduction_band_eV": 5.34}, {"charges": "0/-1", "above_valence_band_eV": 1.59, "below_conduction_band_eV": 4.67}], "formation_energy_with_fermi_level_at_valence_band_top_eV": {"+1": 1.64, "0": 2.56, "-1": 4.14}, "formation_energy_with_fermi_level_in_mid_gap_eV": 1.01, "growth_for_these_energies": {"favours_the_defect": "most", "chemical_potentials_from_elements_at_0_K_eV": {"Mg": -5.06, "Al": -6.66}, "in_equilibrium_with": ["O₂ gas at 1000 K and 1 bar", "solid Ca₅Al₆O₁₄ from the Materials Project", "solid MgAl₂O₄ from the Materials Project"]}, "unpaired_electrons": {"+1": 0, "0": 1, "-1": 0}, "capture_of_a_carrier": {"charge_before": 0, "captures": "electron", "zero_phonon_line_eV": 4.67, "relaxation_energy_eV": 1.68, "mean_phonon_energy_meV": 62, "huang_rhys_factor": 27.0, "classical_barrier_to_nonradiative_capture_eV": 1.33, "emission_peak_if_radiative_eV": 2.99, "emission_width_at_300_K_eV": 0.83}}, "ground_state": {"method": "r²SCAN", "program": "our DFT code", "energy_above_hull_meV_per_atom": 10, "magnetic_order": "none"}, "notes_on_the_results": {"notes": ["Charges from +1 to −1 were calculated, in a supercell of 112 atoms whose images lie 11.7 Å apart. There, at one mean-value k-point, away from Γ, VASP relaxed eleven defect structures with PBEsol, and then, with r²SCAN, the best at each charge that the defect held. A relaxation stops, often at its first step in the second functional, once it is predicted to gain under 4 meV more in the first or 8 meV in the second, and that gain is counted. One that runs out of steps may have up to 50 meV left. The size correction (after Kumagai and Oba) uses a static permittivity of 7.9 to 11.0 by axis. Of three sites it is on the one that is lowest at a charge of −1, by 0.05 and 0.13 eV in PBEsol. Its other charges were started only there, and on another site its levels may differ. Of the four sites that Al has, only three were calculated.", "Aligned by the mean electrostatic potential, HSE06's valence-band top lies 0.82 eV below r²SCAN's, and its conduction-band bottom 0.19 eV above r²SCAN's, whose gap is 5.26 eV with the supercell's settings. Unless it is said below, a deep level stays put while those edges move, so its depth changes by that edge's shift.", "At a charge of −1, it has 4 O at 1.92 Å, where Al had 4 O at 1.76 Å. At a charge of 0, with one unpaired electron and 87% of the atoms' spin on two O, it has 4 O at 1.90 to 1.98 Å, where Al had 4 O at 1.76 Å. At a charge of +1, it has 5 O at 1.87 to 2.15 Å, where Al had 4 O at 1.76 Å, and lies 0.5 Å off the site, and one O atom has moved 1.1 Å off its site.", "At a charge of 0 the defect can capture an electron from the conduction-band bottom, which frees 4.67 eV. The atoms then move, by 3.5 amu^½ Å in mass-weighted distance, and give 1.68 eV to phonons, so the emission peaks at 2.99 eV. Of that relaxation, 0.41 eV is the correction for the cell's size, mostly for the ions' polarisation beyond it. The motion and its forces are only those within the cell. By the forces that set off that motion, the phonons' mean energy is 62 meV, and so the Huang–Rhys factor is 27. That makes the band 0.76 eV wide at half its height in the cold, and 0.83 eV at 300 K. The two states' parabolas cross 1.3 eV up, which is the classical barrier to capture without light. Any error in HSE06's gap passes into these energies. Stiff modes rule the phonons' mean energy, so the Huang–Rhys factor is a lower bound. In our tests in GaN, this method's emission peaks were 0.15 to 0.9 eV too low.", "O₂ is taken as no richer than at 1000 K and 1 bar, and all else is at 0 K. With the Fermi level less than 2.12 eV below the conduction-band bottom its energy is below zero, so it would form until it had pushed the Fermi level back.", "By this method, the last hole at a charge of +1 is bound hardly more deeply, if at all, than one that traps itself in the perfect crystal, which gains 1.37 eV with its self-interaction avoided. So it may belong or pass to the host, and that charge may not be stable. This Mg has no valence electron left to give once the defect's charge is −1, so at +1 the further holes are on the host's atoms, some of which may have formed a new bond. Only the nearest neighbours are listed, so longer bonds may be left out. HSE06 often makes so wide a gap too narrow, by a few tenths of an eV or, in the widest, by over 2 eV, so levels may lie further from one edge or both than is given, and one just inside the true gap may be missed. The edges' error also passes into the formation energies of charged states, and of those with a shallow or localised carrier.", "The remaining notes are on the crystal's structure and ground state.", "The crystal lies 10 meV per atom above another structure of this formula, one from the Materials Project in space group P2_1/m."]}, "run_times": {"this_property": ["Our DFT code, r²SCAN single point (56 atoms, 18 k-points): 10 s on 16 vCPUs (AMD EPYC).", "Our DFT code, HSE06 single point with band energies (56 atoms, 8 k-points, bands at 2 k-points): 3.9 min on 16 vCPUs (AMD EPYC).", "Our DFT code, r²SCAN single point with band energies (56 atoms, 36 k-points, bands at 4 k-points): 15 s on 16 vCPUs (AMD EPYC).", "Our DFT code, r²SCAN DFPT Γ-point phonons, permittivity and Born charges with their ground state (56 atoms, 18 k-points, further k-points of its own for the field's response): 2.3 min on 16 vCPUs (AMD EPYC).", "pydefect, finite-size charge corrections, 12 runs: 2 to 3 s each on 4 vCPUs, summing to 30 s.", "Its runs, timed or not, include those on the perfect crystal, and any on an element, but not those behind its hull of competing phases."]}}